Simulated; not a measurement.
{"material": "amorphous In₆₆Hf₂₈Zn₆ oxide", "nominal_atomic_percent": {"Hf": 10.73, "In": 25.29, "O": 61.69, "Zn": 2.3}, "how_its_cells_were_made": "The learned potential PET-MAD-S 1.6 cooled 6 melts of about 103 atoms (starting temperature 3900 to 4500 K) at 97 to 260 K/ps, with its pressure corrected to DFT's, to 45% of their starting temperature, and then to 300 K in a few ps. VASP, in r²SCAN+rVV10 without spin, then relaxed each glass's atoms and volume at 0 K. Springs kept the hot anions from pairing. So fast a quench leaves more disorder than a real glass has, and the composition may really crystallise or unmix.", "cells": 6, "density": {"method": "The volume that VASP's r²SCAN+rVV10 gave after the learned potential's quench.", "known_error": "It was 4% from the measured density (root mean square) in 45 oxide glasses and dense films.", "g_per_cm3": 7.56}, "thermal_conductivity": {"method": "Calculated by the harmonic theory of Allen and Feldman, in r²SCAN+rVV10 without spin, by our plane-wave PAW DFT code. That relaxed each cell's atoms again at its volume, to 0.003 eV/Å, and found its force constants by perturbation theory, at 500 eV and Γ. They were interpolated to 4×4×4 wavevectors, with the long-ranged forces of the Born charges. A mode's diffusivity sums its couplings to the others by the heat flux, and we gave that sum's delta function a Gaussian's standard deviation of 0.95 to 1 meV, which is four spacings of the lower half of the modes. The modes have Bose–Einstein statistics, and the structure is frozen at every temperature. Anharmonicity, the long free paths of sound waves, any electrons' heat and a film's interfaces are left out.", "known_error": "It usually reads low, and it failed its check on films. For about 55 bulk oxide glasses at room temperature, it gave a median 0.8 of the measured value, and 0.65 to 1.1 for eight in ten. About a quarter of those were measured as diffusivities, which we multiplied by our own heat capacities. For 19 oxide and nitride films the median was 0.8 too, but that range was 0.5 to 1.6, and it predicted the changes between one laboratory's films no better than assuming none. In–Zn and In–Ga–Zn oxides read 0.45 to 0.75, and no oxide of Hf or Zr could be checked. Other temperatures are nearly unchecked, and the cold values can be much lower still, as Si₃N₄'s was at 100 K.", "numerical_tests": "In tests on three to fourteen oxide cells each, other k-points, a higher cutoff or HSE06 moved the value at 300 K by under 2%. Twice the atoms moved Al₂O₃'s by 2%, and SiO₂'s by −1 ± 8%. VASP's force constants, with our own sum, agreed within 3% in two cells.", "cautions": ["Some of these results are doubtful; see the notes after them."], "at_300_k_w_per_m_k": 0.789, "its_standard_error_over_the_cells": 0.005, "by_cell_at_300_k_w_per_m_k": {"1": 0.8, "2": 0.798, "3": 0.774, "4": 0.799, "5": 0.788, "6": 0.778}, "thermal_diffusivity_at_300_k_mm2_per_s": 0.316, "by_temperature_w_per_m_k": {"100 K": 0.431, "150 K": 0.571, "200 K": 0.671, "250 K": 0.741, "300 K": 0.789, "400 K": 0.848, "500 K": 0.88, "600 K": 0.899}, "notes_on_the_results": {"cautions": ["In cell 4, the Bragg reflections are near or over our limit for a glass, so there may be some crystalline order."]}}, "minimum_thermal_conductivity": {"method": "Cahill and Pohl's formula, for comparison, with the speeds of sound from Voigt's averages of VASP's r²SCAN+rVV10 elastic constants. For those a learned potential proposed how the ions follow a strain.", "known_error": "For about 75 oxides and nitrides, the value at 300 K was a median 1.0 times the measured one, and 0.7 to 1.6 for eight in ten. Such cells' Young's moduli average about a fifth under the measured ones, so the speeds are probably a tenth low.", "longitudinal_and_transverse_speeds_km_per_s": [4.78, 2.38], "at_300_k_w_per_m_k": 0.87, "at_high_temperature_w_per_m_k": 0.96}, "thermodynamics": {"method": "Our harmonic sums over the same r²SCAN+rVV10 modes of our DFT code, at constant volume.", "known_error": "They weren't checked against measurements. They leave out anharmonicity, expansion, the glass transition and the configurational entropy.", "heat_capacity_j_per_g_k": {"100 K": 0.15, "150 K": 0.216, "200 K": 0.267, "250 K": 0.304, "300 K": 0.33, "400 K": 0.362, "500 K": 0.381, "600 K": 0.391}, "vibrational_entropy_at_300_k_j_per_k_and_mole_of_atoms": 22.2, "zero_point_energy_mev_per_atom": 61.6}, "vibrations": {"method": "Our sums over the same harmonic r²SCAN+rVV10 modes and Allen–Feldman diffusivities of our DFT code, with the cells pooled. A participation ratio is 1 where all atoms share a mode's energy equally.", "known_error": "They weren't checked against measurements. In four cells of various glasses, VASP's wavenumbers agreed within about 5 cm⁻¹ (root mean square). So small a cell describes the lowest band poorly, and overstates a localised mode's participation ratio.", "columns": ["per cent of the modes", "their mean diffusivity in mm²/s", "per cent of the conductivity at 300 K", "their mean participation ratio at Γ", "per cent of the infrared intensity at Γ, by the Born charges of every cell"], "by_wavenumber_per_cm": {"0 to 50": [2.2, 0.766, 6.7, 0.2, 0.2], "50 to 100": [10.0, 0.434, 17.3, 0.27, 1.2], "100 to 150": [11.9, 0.387, 18.0, 0.31, 2.0], "150 to 200": [9.9, 0.354, 13.3, 0.35, 4.2], "200 to 250": [8.5, 0.251, 7.8, 0.36, 6.8], "250 to 300": [6.9, 0.208, 5.0, 0.32, 9.5], "300 to 350": [6.5, 0.238, 5.1, 0.29, 13.0], "350 to 400": [6.5, 0.288, 5.8, 0.29, 17.3], "400 to 450": [6.8, 0.282, 5.5, 0.28, 14.9], "450 to 500": [6.8, 0.274, 4.9, 0.28, 11.2], "500 to 550": [6.4, 0.259, 4.0, 0.27, 7.0], "550 to 600": [5.7, 0.249, 3.1, 0.25, 4.9], "600 to 650": [5.1, 0.215, 2.2, 0.21, 3.7], "650 to 700": [3.9, 0.162, 1.1, 0.14, 2.4], "700 to 750": [2.1, 0.068, 0.2, 0.08, 1.0], "750 to 800": [0.7, 0.024, 0.0, 0.04, 0.4], "800 to 850": [0.2, 0.007, 0.0, 0.02, 0.2]}}, "dielectric_response": {"method": "Perturbation theory in r²SCAN+rVV10 by our DFT code, on a shifted 2×2×2 mesh, with the ions' part from the harmonic modes at Γ. One soft mode can dominate that part in a cell, so these are medians over every cell.", "known_error": "These weren't themselves checked against measurements. In 356 oxide cells both constants were a median 2% above those of a method in VASP, whose static constant erred by about 25% against measured oxides. That one was 1.6 to 1.8 times too high for five of nine films with much La or Zr, and only 0.4 to 0.6 of the four highest measured constants, those of Nb₂O₅, SrTa₂O₆, LaLuO₃ and a bismuth borate.", "electronic_dielectric_constant": 4.37, "static_dielectric_constant": 17.0, "mean_born_charges_e": {"Hf": 4.85, "In": 3.31, "O": -2.29, "Zn": 2.2}}, "notes_on_the_results": {"remarks": ["1 of the 6 melts showed Bragg peaks at first, and ended amorphous only when cooled again, faster."]}, "run_times": ["r²SCAN+rVV10 relaxation, perturbation theory with a field and Allen–Feldman sums in our DFT code, 6 runs (102 to 104 atoms): 780 to 1,316 s each on 16 vCPUs (AMD EPYC)."]}